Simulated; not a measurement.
{"formula": "MnSc3Se6", "space_group": "R-3", "property": "band gap", "method": {"name": "HSE06, without phonons or spin–orbit coupling", "program": "dft", "known_error": "In our tests on 44 magnetic insulators of 3d metals, HSE06 missed the measured gap, mostly an edge of absorption, by 0.7 eV on average, and was usually too wide."}, "notes": ["The least direct gap is taken within one spin.", "HSE06 can hold up moments and open a false gap in a compound that is really a metal, as many with one d electron or a mixed valence are.", "Coordinates of k are in the reciprocal axes of the conventional cell.", "The remaining notes are on the crystal's structure and ground state.", "r²SCAN can choose the wrong magnetic order, or give one to a crystal that really has none."], "caution": "The crystal's structure or ground state is in some doubt; see the notes after the results.", "structure": {"cell": {"a": 11.079, "c": 13.514}, "sites": [["Mn", "3a", 0, 0, 0], ["Mn", "3b", 0, 0, 0.5], ["Sc", "18f", 0.0579, 0.274, 0.206], ["Se", "18f", 0.0118, 0.2105, 0.3965], ["Se", "18f", 0.0352, 0.1893, 0.8804]], "relaxed_in": "r²SCAN", "starting_structure": "a calculated one from the Alexandria database"}, "values": {"band_gap_eV": 0.5, "gap_type": "indirect", "valence_top_at": "Γ", "conduction_bottom_at": "zone-boundary point k = (0.5, 0, 0.5)", "least_direct_gap_eV": 0.53, "least_direct_gap_at": "Γ"}, "ground_state": {"method": "r²SCAN", "program": "dft", "energy_above_hull_meV_per_atom": 109, "band_gap_eV": 0.22, "magnetic_order": "ferromagnetic"}, "notes_on_the_results": {"notes": ["Both edges belong to the majority spin.", "The remaining notes are on the crystal's structure and ground state.", "Calculated moments can open a gap as narrow as this crystal's in one that is really a metal, as r²SCAN's do in TaSe₂, though a real gap may also be wider."]}, "run_times": {"this_property": ["HSE06 single point with band energies, 3 runs (20 atoms, 3×3×3 k-mesh, spin-polarised): from 92 s (bands at 3 k-points) to 2.5 min (bands at 5 k-points) on 32 vCPUs (Intel Xeon), summing to 6.0 min.", "PBEsol+U single point, 6 runs (20 atoms, 2×2×2 k-mesh, spin-polarised): 12 to 29 s each on 4 vCPUs (Intel Xeon), summing to 2.4 min.", "PBEsol+U search for the lowest filling of the orbitals (20 atoms, 2×2×2 k-mesh, spin-polarised, light settings): 27 s on 4 vCPUs (Intel Xeon).", "Together these used 3.4 vCPU-hours."]}}